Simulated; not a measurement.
{"formula": "SrPdO3", "space_group": "C222_1", "property": "surface energy and band edges", "of": {"face": "(0 1 0)", "termination": "half a plane of Sr2O2, with 2 O at 0.89 Å beneath it as cut"}, "method": {"name": "r²SCAN on a slab, with HSE06 for the band edges that are marked so", "program": "dft", "known_error": "In our tests on ten faces, ionisation energies were on average 0.4 eV off in HSE06 and 0.8 in r²SCAN, and up to 1.1 and 1.7 too low (MgO), and seven faces' affinities 0.3 and 0.4 eV off on average, and up to 0.9 and 1.2; the surface energy is untested."}, "notes": ["The band edges are the crystal's own, and leave out the face's states in the gap.", "The cut leaves half of one plane on each side, and a face that ends in a whole plane can have very different values.", "The cut breaks 25.8 Sr–O (2.61 to 3.01 Å) and 3.7 Pd–O (2.01 Å) bonds per nm², for the two new faces together.", "The slab is bare and stoichiometric. A learned potential (PET-OMat) chose its cut and starting positions, from which r²SCAN relaxed it, with its middle held. A reconstruction may have been missed.", "The remaining notes are on the crystal's structure and ground state.", "In our tests on compounds of Rh, Ir, Pd, Pt or Au with oxygen or a halogen, the gap in r²SCAN was typically 30 to 50% narrower than HSE06's, which may itself be too wide."], "caution": "Some of these results are doubtful; see the notes after them.", "structure": {"cell": {"a": 5.618, "b": 9.563, "c": 9.664}, "sites": [["Sr", "4a", 0.0454, 0, 0], ["Sr", "4b", 0, 0.3502, 0.25], ["Pd", "8c", 0.0387, 0.3295, 0.8871], ["O", "4a", 0.6129, 0, 0], ["O", "4b", 0, 0.828, 0.25], ["O", "8c", 0.1458, 0.2455, 0.4593], ["O", "8c", 0.2271, 0.4072, 0.7217]], "relaxed_in": "r²SCAN", "starting_structure": "a calculated one from the Open Quantum Materials Database", "slab": {"atoms": 100, "thickness_A": 23.9, "surface_cell": {"a": 5.62, "b": 9.66, "gamma": 90.0}}}, "values": {"surface_energy_J_per_m2": 1.02, "ionisation_energy_eV": 4.83, "electron_affinity_eV": 3.64, "ionisation_energy_hse06_eV": 5.77, "electron_affinity_hse06_eV": 3.28, "gap_at_face_eV": 0.72, "filled_surface_states_above_valence_top_eV": 0.26, "empty_surface_states_below_conduction_bottom_eV": 0.21, "tensile_surface_stress_averaged_over_directions_N_per_m": 0.3, "outer_atoms_move_out_from_slab_middle_A": {"Sr": -0.36, "O": -0.29}}, "ground_state": {"method": "r²SCAN", "program": "dft", "energy_above_hull_meV_per_atom": 9, "magnetic_order": "none"}, "notes_on_the_results": {"notes": ["The surface stress isn't converged with thickness: a thinner slab gives 0.0 N/m."]}, "run_times": {"this_property": ["The learned potential PET-OMat, first guess at the structure, which DFT may not use (20 atoms): 8 s on 4 vCPUs (Intel Xeon).", "The learned potential PET-OMat, screening and relaxations of candidate slabs, 3 runs (at most 128 atoms): from 4.1 min (1 face) to 15 min (12 faces) on 16 vCPUs, summing to 24 min.", "r²SCAN relaxation in a fixed cell, 6 runs (cell with vacuum): from 31 s (60 atoms, 6 k-points, 5 steps) to 3.1 min (100 atoms, 8 k-points, 12 steps) on 16 vCPUs, summing to 9.1 min.", "r²SCAN single point, 10 runs (cell with vacuum): from 14 s (60 atoms, 6 k-points) to 3.5 min (100 atoms, 18 k-points) on 16 vCPUs, summing to 11 min.", "r²SCAN single point, 4 runs (20 atoms): from 24 s (48 k-points) to 63 s (144 k-points) on 4 vCPUs (AMD EPYC), summing to 2.6 min.", "r²SCAN single point with band energies, 3 runs (100 atoms, cell with vacuum): from 2.4 min (15 k-points, bands at 18 k-points) to 4.1 min (18 k-points, bands at 22 k-points) on 16 vCPUs, summing to 10 min.", "r²SCAN single point with band energies, 2 runs (20 atoms, bands at 1 k-point): 11 s (32 k-points) and 17 s (75 k-points) on 4 vCPUs (AMD EPYC).", "HSE06 single point with band energies (20 atoms, 75 k-points, bands at 3 k-points): 45 s on 16 vCPUs (AMD EPYC).", "HSE06 single point, 3 runs (60 atoms, 6 k-points, cell with vacuum): 1.9 to 3.1 min each on 16 vCPUs (AMD EPYC), summing to 6.9 min.", "Together these used 17 vCPU-hours.", "These runs were for 3 cuts of its faces together."]}}